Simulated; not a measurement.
{"formula": "Sr3Hf2TiO9", "space_group": "P-3m1", "property": "effective masses", "method": {"name": "r²SCAN without spin–orbit coupling or phonons, as the bare bands' conductivity masses, averaged over each edge's carriers at 300 K", "program": "The DFT code and BoltzTraP2 26.3.1", "known_error": "In our tests against HSE06 with spin–orbit coupling, r²SCAN's mean masses were 8% off for the electrons of 12 semiconductors and 13% off for the holes of nine, which were mostly too light."}, "notes": ["A carrier's mass is the harmonic mean over directions.", "The distance to the next band is the least at one k-point, among the states within 0.1 eV of the edge.", "The remaining notes are on the crystal's structure and ground state.", "In a wide-gap oxide of Ti, V, Nb, Ta, Mo or W, the gap in r²SCAN is typically 0 to 15% below the measured edge of absorption, by our tests."], "values": {"electron_mass_mₑ": 0.89, "electron_masses_by_direction_mₑ": {"in the ab plane": 0.88, "along c": 0.92}, "electron_density_of_states_mass_mₑ": 2.2, "effective_density_of_conduction_states_at_300_K_per_cm3": 8.4e+19, "conduction_bottom_at": "Γ", "distance_to_the_next_conduction_band_eV": 0.0, "hole_mass_mₑ": 2.0, "hole_masses_by_direction_mₑ": {"in the ab plane": 2.0, "along c": 2.0}, "hole_density_of_states_mass_mₑ": 5.4, "effective_density_of_valence_states_at_300_K_per_cm3": 3.2e+20, "valence_top_at": "A", "distance_to_the_next_valence_band_eV": 0.0}, "structure": {"cell": {"a": 5.72, "c": 7.015}, "sites": [["Sr", "1a", 0, 0, 0], ["Sr", "2d", "1/3", "2/3", 0.3375], ["Hf", "2d", "1/3", "2/3", 0.8277], ["Ti", "1b", 0, 0, 0.5], ["O", "3e", 0.5, 0, 0], ["O", "6i", 0.162, 0.838, 0.66]], "relaxed_in": "r²SCAN", "starting_structure": "a calculated one from the Alexandria database"}, "ground_state": {"method": "r²SCAN", "program": "dft", "energy_above_hull_meV_per_atom": 31, "magnetic_order": "none"}, "notes_on_the_results": {"notes": ["Three bands meet at the valence top."]}, "run_times": {"this_property": ["r²SCAN single point with band energies (15 atoms, 4×4×4 k-mesh, bands at 38 k-points): 14 s on 4 vCPUs (AMD EPYC).", "r²SCAN single point with band energies, 5 runs (15 atoms, 4×4×4 k-mesh): from 9 s (bands at 120 k-points) to 27 s (bands at 320 k-points) on 16 vCPUs (AMD EPYC), summing to 78 s.", "BoltzTraP2, band interpolation and Boltzmann transport (15 atoms, 10 bands, 601 irreducible k-points): 22 s on 4 vCPUs (AMD EPYC).", "Together these used 23 vCPU-minutes."]}}